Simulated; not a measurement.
{"material": "amorphous Nb₀.₉Sc₀.₁O₂.₄ on GaN", "family": "amorphous insulators on GaN and silicon carbide", "design": {"channel": "GaN", "host": "Nb", "guest": "Sc", "share": 0.1, "nitrogen": 0}, "what": "one cell of amorphous Nb₀.₉Sc₀.₁O₂.₄", "formula": "Nb27Sc3O72", "method": "Quenched from the melt with the learned potential PET-MAD, which also gave the vibrations, and relaxed with its cell in r²SCAN (our DFT code). The gap with vibrations is from one snapshot, so its difference from the gap at rest is noisy. A gap is at Γ. It passes over one filled level for every 20 anions, and up to as many empty ones that are spread over fewer than ten atoms. Our DFT code is version 0.2.0, and VASP is version 6.6.1, in our patched build r10. PET-MAD gives forces in two ways, as the gradient of its energy and by a quicker direct prediction, which needn't agree with it. This cell was quenched with the gradient, and the glasses in the method's own check against measurements with the direct forces. The optical permittivity is from r²SCAN in VASP.", "check_against_measurements": {"summary": "Barriers for holes were compared with 18 photoemission values from three groups, mostly of simple oxides on GaN. A change of insulator within one group's values was 0.63 eV off, against 1.03 eV for predicting no change, but among the metal oxides alone it was hardly better than predicting no change. Barriers for electrons failed the same check (1.6 eV off, no better than no change), and oxynitrides, the interface's own dipole and the other properties are unchecked.", "properties": {"barrier for holes": {"bar": "missed, with an error in a change of 0.63 eV, where 0.5 was allowed and predicting no change gives 1.03", "least_change_taken_as_resolved": "0.65 eV"}}, "failed": {"barrier for electrons": "an error in a change of 1.63 eV, against a bar of 0.50 and 1.60 for predicting no change"}}, "known_limit": "Against 12 measured cases on GaN and SiC, ten of this method's conduction edges were within about 0.8 eV, as often high as low. MgO's was about 3 eV too low, and that of an oxide of Al and Ti 1.5 eV too high. So a change in the barrier for electrons between insulators was no better than predicting none.", "caveats": ["By our own rule, a cell is partly crystallised if its cations' strongest Bragg peak is over half a perfect crystal's. Glassy ones have 0.15 to 0.4 of it, and some lie between.", "The hybrid's gaps of these glasses can miss those of real films by about 2 eV either way. Silica's is 9.9 eV against a measured 8.9 (Afanas'ev and Stesmans, 2000), and MgO's barriers on GaN are 2.3 eV for holes and 0.1 for electrons, against a measured 1.2 and 2.8 (Supardan and colleagues, 2019)."], "quench_ps": 13.8, "partly_crystallised": false, "density_g_cm3": 3.883, "optical_permittivity_zz": 4.188, "gap_ev": {"r2scan": 3.617, "hse06": 4.651, "dielectric_dependent_pbe0": 5.312, "dielectric_dependent_pbe0_with_vibrations": 4.965}, "cations": {"Nb": {"anions_around": 5.481, "median_bond_angstrom": 1.97}, "Sc": {"anions_around": 5.667, "median_bond_angstrom": 2.118}}, "largest_force_left_ev_angstrom": 0.019, "structure_from_learned_potential": {"lattice_angstrom": [[11.981, 0.0, 0.0], [0.0, 11.981, 0.0], [0.0, 0.0, 11.981]], "sites_fractional": [["O", 0.7576, 0.318, 0.1199], ["Nb", 0.1885, 0.9809, 0.2301], ["Nb", 0.1376, 0.2818, 0.1381], ["O", 0.975, 0.9301, 0.7568], ["Nb", 0.6543, 0.1911, 0.779], ["O", 0.1127, 0.2995, 0.9866], ["O", 0.3796, 0.0573, 0.6689], ["Nb", 0.78, 0.6158, 0.2534], ["O", 0.5511, 0.6115, 0.9197], ["O", 0.6953, 0.2069, 0.9239], ["Nb", 0.914, 0.8617, 0.1785], ["O", 0.609, 0.9064, 0.3408], ["O", 0.1528, 0.6737, 0.7212], ["O", 0.7301, 0.5573, 0.1172], ["O", 0.5642, 0.7299, 0.5118], ["Nb", 0.5126, 0.7069, 0.8118], ["O", 0.4161, 0.7698, 0.2978], ["O", 0.9939, 0.5437, 0.5407], ["Nb", 0.845, 0.2174, 0.5439], ["O", 0.9182, 0.6723, 0.7334], ["O", 0.8933, 0.2403, 0.3865], ["Nb", 0.8708, 0.3177, 0.2545], ["O", 0.1334, 0.0528, 0.8431], ["O", 0.903, 0.3065, 0.9358], ["O", 0.5143, 0.5651, 0.708], ["O", 0.3388, 0.4969, 0.9351], ["O", 0.1597, 0.438, 0.8035], ["O", 0.0719, 0.8052, 0.8928], ["O", 0.152, 0.6256, 0.9689], ["O", 0.5819, 0.1175, 0.2716], ["Nb", 0.2822, 0.6765, 0.2884], ["O", 0.9481, 0.1127, 0.5753], ["Sc", 0.3887, 0.4559, 0.0894], ["O", 0.8556, 0.473, 0.2808], ["O", 0.7238, 0.0827, 0.0901], ["O", 0.3187, 0.7939, 0.0172], ["O", 0.1561, 0.1311, 0.1805], ["Sc", 0.5762, 0.4575, 0.8273], ["O", 0.9214, 0.198, 0.1475], ["Nb", 0.5015, 0.8296, 0.4128], ["O", 0.5024, 0.851, 0.8919], ["O", 0.1309, 0.9332, 0.0438], ["O", 0.3848, 0.565, 0.3682], ["O", 0.3854, 0.0235, 0.9144], ["O", 0.4366, 0.1645, 0.4615], ["Sc", 0.0837, 0.0718, 0.6758], ["Nb", 0.0238, 0.7764, 0.7219], ["O", 0.7986, 0.7507, 0.175], ["O", 0.8024, 0.9557, 0.2491], ["Nb", 0.8363, 0.1867, 0.0142], ["Nb", 0.3308, 0.0686, 0.5083], ["O", 0.4221, 0.8405, 0.6976], ["Nb", 0.6587, 0.4282, 0.0611], ["O", 0.588, 0.5048, 0.4976], ["O", 0.5594, 0.3048, 0.7513], ["Nb", 0.2781, 0.7697, 0.6562], ["O", 0.644, 0.6161, 0.3216], ["O", 0.1972, 0.1214, 0.5652], ["Nb", 0.4522, 0.9771, 0.7784], ["O", 0.018, 0.7803, 0.5566], ["O", 0.6388, 0.7329, 0.7249], ["O", 0.9018, 0.6885, 0.3506], ["O", 0.9435, 0.4564, 0.7789], ["O", 0.8668, 0.37, 0.5771], ["Nb", 0.0145, 0.6638, 0.4522], ["Nb", 0.6357, 0.6139, 0.6047], ["O", 0.7129, 0.4465, 0.9231], ["O", 0.0274, 0.7395, 0.1311], ["Nb", 0.4127, 0.9152, 0.0323], ["O", 0.7024, 0.3087, 0.3215], ["Nb", 0.6585, 0.9975, 0.1991], ["Nb", 0.1489, 0.7706, 0.0444], ["O", 0.9106, 0.9127, 0.0404], ["Nb", 0.0319, 0.3401, 0.8443], ["Nb", 0.8656, 0.5115, 0.6547], ["Nb", 0.0305, 0.969, 0.9116], ["O", 0.4903, 0.3474, 0.3742], ["O", 0.9177, 0.086, 0.9288], ["O", 0.4142, 0.9299, 0.4905], ["O", 0.2482, 0.0124, 0.3669], ["Nb", 0.2331, 0.5657, 0.8528], ["O", 0.5542, 0.9162, 0.1098], ["O", 0.345, 0.6706, 0.7873], ["Nb", 0.5921, 0.2252, 0.3849], ["O", 0.0446, 0.2301, 0.7459], ["O", 0.034, 0.3568, 0.2274], ["O", 0.0395, 0.9333, 0.2582], ["O", 0.333, 0.9858, 0.1441], ["Nb", 0.5204, 0.4998, 0.3523], ["O", 0.1443, 0.6421, 0.3648], ["O", 0.5184, 0.3903, 0.9936], ["O", 0.2958, 0.7285, 0.5161], ["O", 0.2745, 0.3481, 0.1508], ["O", 0.5923, 0.0429, 0.7642], ["O", 0.181, 0.8894, 0.6667], ["O", 0.2942, 0.5933, 0.1651], ["O", 0.7175, 0.4967, 0.7075], ["O", 0.5291, 0.4742, 0.1895], ["O", 0.6909, 0.1767, 0.5001], ["O", 0.2164, 0.8076, 0.2111], ["O", 0.783, 0.2033, 0.6992], ["O", 0.7871, 0.6241, 0.5593]]}, "structure_after_r2scan": {"lattice_angstrom": [[11.446, -0.225, 0.125], [-0.225, 12.088, -0.162], [0.125, -0.162, 11.737]], "sites_fractional": [["O", 0.7622, 0.3058, 0.1513], ["Nb", 0.1908, 0.9741, 0.2285], ["Nb", 0.1428, 0.2702, 0.1357], ["O", 0.9747, 0.9196, 0.7634], ["Nb", 0.6486, 0.2602, 0.8075], ["O", 0.1148, 0.3119, 0.9867], ["O", 0.3764, 0.0529, 0.6837], ["Nb", 0.7812, 0.6039, 0.2147], ["O", 0.5716, 0.6319, 0.9203], ["O", 0.6725, 0.2253, 0.973], ["Nb", 0.9005, 0.8457, 0.1964], ["O", 0.5621, 0.9383, 0.3679], ["O", 0.1782, 0.6702, 0.7063], ["O", 0.7469, 0.5129, 0.0826], ["O", 0.6037, 0.7489, 0.4973], ["Nb", 0.5444, 0.7284, 0.812], ["O", 0.4193, 0.7554, 0.3011], ["O", 0.0159, 0.5442, 0.5275], ["Nb", 0.8296, 0.2234, 0.5481], ["O", 0.9386, 0.6637, 0.7235], ["O", 0.8633, 0.2395, 0.379], ["Nb", 0.8916, 0.3271, 0.2558], ["O", 0.1231, 0.0574, 0.8634], ["O", 0.8905, 0.3029, 0.937], ["O", 0.5285, 0.5867, 0.703], ["O", 0.3604, 0.5165, 0.9179], ["O", 0.1707, 0.4359, 0.7899], ["O", 0.0837, 0.8005, 0.8894], ["O", 0.1435, 0.6161, 0.946], ["O", 0.5796, 0.138, 0.277], ["Nb", 0.2764, 0.6647, 0.2771], ["O", 0.915, 0.1079, 0.5832], ["Sc", 0.3866, 0.4671, 0.0954], ["O", 0.871, 0.4791, 0.2781], ["O", 0.7384, 0.0761, 0.1193], ["O", 0.3382, 0.7894, 0.0107], ["O", 0.163, 0.1206, 0.1746], ["Sc", 0.5245, 0.4753, 0.8385], ["O", 0.9517, 0.2108, 0.1351], ["Nb", 0.4841, 0.8199, 0.4316], ["O", 0.5397, 0.8742, 0.8954], ["O", 0.1435, 0.9176, 0.0497], ["O", 0.3803, 0.5383, 0.2841], ["O", 0.3895, 0.0217, 0.9241], ["O", 0.4193, 0.1505, 0.4773], ["Sc", 0.0456, 0.0741, 0.6971], ["Nb", 0.0455, 0.7781, 0.72], ["O", 0.7819, 0.7374, 0.1385], ["O", 0.7835, 0.9292, 0.2784], ["Nb", 0.8344, 0.1756, 0.024], ["Nb", 0.3079, 0.0513, 0.5281], ["O", 0.4658, 0.8537, 0.6968], ["Nb", 0.6536, 0.3835, 0.05], ["O", 0.558, 0.5349, 0.4866], ["O", 0.5261, 0.3252, 0.747], ["Nb", 0.3163, 0.7746, 0.6497], ["O", 0.6457, 0.5967, 0.2912], ["O", 0.1713, 0.1043, 0.5837], ["Nb", 0.4748, 0.9968, 0.7878], ["O", 0.0145, 0.7849, 0.5473], ["O", 0.6778, 0.739, 0.714], ["O", 0.896, 0.7053, 0.3162], ["O", 0.9416, 0.4578, 0.7814], ["O", 0.9, 0.3643, 0.5684], ["Nb", 0.9862, 0.6698, 0.4474], ["Nb", 0.6559, 0.6254, 0.592], ["O", 0.6823, 0.4115, 0.8849], ["O", 0.0179, 0.7281, 0.12], ["Nb", 0.4264, 0.9134, 0.0358], ["O", 0.6488, 0.3589, 0.3624], ["Nb", 0.6499, 0.9976, 0.2274], ["Nb", 0.1569, 0.7501, 0.0507], ["O", 0.917, 0.9177, 0.0634], ["Nb", 0.0277, 0.345, 0.8492], ["Nb", 0.8915, 0.5105, 0.6423], ["Nb", 0.0299, 0.9546, 0.9284], ["O", 0.4353, 0.3409, 0.3892], ["O", 0.9011, 0.0735, 0.9278], ["O", 0.367, 0.9011, 0.5176], ["O", 0.2409, 0.0075, 0.3732], ["Nb", 0.2392, 0.5701, 0.8322], ["O", 0.5678, 0.9063, 0.1264], ["O", 0.3674, 0.6952, 0.79], ["Nb", 0.5569, 0.2308, 0.4028], ["O", 0.0328, 0.2322, 0.7501], ["O", 0.0613, 0.3534, 0.2476], ["O", 0.0356, 0.9174, 0.2667], ["O", 0.3503, 0.9837, 0.1564], ["Nb", 0.5229, 0.4683, 0.3461], ["O", 0.1384, 0.6552, 0.3671], ["O", 0.4964, 0.3819, 0.9873], ["O", 0.3556, 0.6979, 0.5207], ["O", 0.2862, 0.3408, 0.1445], ["O", 0.5973, 0.0992, 0.7883], ["O", 0.1914, 0.8729, 0.6648], ["O", 0.2489, 0.6127, 0.1302], ["O", 0.7292, 0.4976, 0.6632], ["O", 0.5453, 0.4315, 0.1764], ["O", 0.6661, 0.1887, 0.5108], ["O", 0.2209, 0.8049, 0.2101], ["O", 0.7704, 0.2481, 0.7072], ["O", 0.8193, 0.6299, 0.5278]]}, "run_times": ["r²SCAN and HSE06 on the channel's crystal in our DFT code (4 atoms): 11 s on 16 vCPUs (Intel Xeon).", "melt and quench of the insulator on the channel with PET-MAD, 10 runs (279 atoms): 1,166 to 1,823 s each on 16 vCPUs (AMD EPYC).", "r²SCAN relaxation of the stack in our DFT code, 10 runs (369 atoms): 502 to 1,402 s each on 16 vCPUs (AMD EPYC, Intel Xeon).", "melt, quench and vibrations of the glass with PET-MAD, on its energy's gradient, 6 runs (102 atoms): 2,711 to 4,503 s each on 4 vCPUs (AMD EPYC).", "r²SCAN relaxation of the glass in our DFT code, 6 runs (102 atoms): 198 to 515 s each on 16 vCPUs (AMD EPYC, Intel Xeon).", "levels of the glass in our DFT code, once with HSE06 and twice with dielectric-dependent PBE0, 6 runs (102 atoms): 291 to 435 s each on 16 vCPUs (AMD EPYC, Intel Xeon)."]}